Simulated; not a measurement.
{"formula": "BaAg6In6", "space_group": "Immm", "property": "relaxed structure and formation energy", "method": {"name": "r²SCAN", "program": "dft", "known_error": "On alloys and other crystals with few anions or none in our tests, it missed measured formation enthalpies by 0.05 eV per atom and volumes by 1.5% on average. Its competing phases and elements may have used any of our builds. Put on one zero, their energies agreed within 0.13 meV per atom in nine of ten, but about one magnetic run in fifty ended in another state."}, "notes": ["A learned potential took the relaxation's first steps, and DFT finished it. No distortion of lower symmetry was looked for, except any that an order of spins or orbitals brings, so the crystal may be unstable against one.", "The hull is built from a list of measured and predicted phases of these elements, in the same method. Most of those were relaxed by a learned potential and then loosely by DFT, which in a few left the potential's cell as it was.", "In our tests the cohesive energies of 22 transition metals missed by 0.4 eV per atom on average, and a compound carries its elements' errors in proportion.", "The states at the Fermi level are averaged over about 0.1 eV.", "A label such as Ag1 counts that element's sites, in the structure's order.", "The formation energy is relative to bcc Ba, fcc Ag and tetragonal In.", "Our list of phases has no other structure of this formula, so none was compared."], "structure": {"cell": {"a": 5.756, "b": 9.925, "c": 10.02}, "sites": [["Ba", "2a", 0, 0, 0], ["Ag", "4h", 0, 0.2689, 0.5], ["Ag", "8k", 0.25, 0.25, 0.25], ["In", "4g", 0, 0.3491, 0], ["In", "4i", 0, 0, 0.3512], ["In", "4j", 0.5, 0, 0.2044]], "relaxed_in": "r²SCAN", "before_relaxation": {"source": "a calculated one from the Alexandria database", "space_group": "Immm", "cell": {"a": 5.847, "b": 10.006, "c": 10.085}, "sites": [["Ba", "2a", 0, 0, 0], ["Ag", "4h", 0, 0.2709, 0.5], ["Ag", "8k", 0.25, 0.25, 0.25], ["In", "4g", 0, 0.3492, 0], ["In", "4i", 0, 0, 0.352], ["In", "4j", 0.5, 0, 0.2021]]}}, "values": {"formation_energy_eV_per_atom": -0.213, "energy_above_hull_meV_per_atom": 18, "cohesive_energy_eV_per_atom": 2.8, "band_gap_eV": 0.0, "states_at_fermi_level_per_eV_per_atom": 0.31, "unenhanced_sommerfeld_coefficient_mJ_per_K2_per_mol_of_atoms": 0.72, "density_g_per_cm3": 8.55, "volume_Å3_per_atom": 22.02, "magnetic_order": "none", "dimensions_of_bonding": 3, "is_polar": false, "nearest_neighbours_Å": {"Ag–Ag": 2.88, "Ag–In": 2.9, "In–In": 2.98, "Ba–In": 3.46}, "neighbours": {"Ba": "8 In (2 at 3.46, 2 at 3.52 and 4 at 3.53 Å) and 12 Ag (4 at 3.68 and 8 at 3.81 Å)", "Ag1": "4 Ag at 2.89 Å, 6 In (2 at 3.06, 2 at 3.07 and 2 at 3.11 Å) and 2 Ba at 3.68 Å [distorted icosahedron]", "Ag2": "4 Ag (2 at 2.88 and 2 at 2.89 Å), 6 In (2 at 2.90, 2 at 3.04 and 2 at 3.05 Å) and 2 Ba at 3.81 Å [icosahedron]", "In1": "7 In (1 at 3.00, 2 at 3.32 and 4 at 3.57 Å), 6 Ag (4 at 3.05 and 2 at 3.11 Å) and 1 Ba at 3.46 Å", "In2": "7 In (1 at 2.98, 2 at 3.23 and 4 at 3.57 Å), 6 Ag (4 at 3.04 and 2 at 3.06 Å) and 1 Ba at 3.52 Å", "In3": "6 Ag (4 at 2.90 and 2 at 3.07 Å), 4 In (2 at 3.23 and 2 at 3.32 Å) and 2 Ba at 3.53 Å [distorted icosahedron]"}, "lowest_mixture_of_other_formulas": [{"formula": "Ag3In", "space_group": "Pmmn", "share_of_atoms": 0.615, "formation_energy_eV_per_atom": -0.054, "structure_is_by_analogy": true}, {"formula": "BaIn4", "space_group": "I4/mmm", "share_of_atoms": 0.385, "formation_energy_eV_per_atom": -0.513, "structure_is_from": "the Materials Project"}], "energy_above_that_mixture_meV_per_atom": 18}, "notes_on_the_results": {"notes": ["The relaxed crystal is itself among the listed phases, one from Alexandria.", "No lower state came from starting with parallel spins."]}, "run_times": {"relaxation_and_ground_state": ["The learned potential PET-MAD, first guess at the structure, which DFT may not use (13 atoms): 14 s on 4 vCPUs (AMD EPYC).", "r²SCAN single point, 4 runs (13 atoms): from 13 s (108 k-points, light settings) to 28 s (108 k-points, spin-polarised, light settings) on 4 vCPUs (AMD EPYC), summing to 82 s.", "r²SCAN single point (13 atoms, 320 k-points): 13 s on 16 vCPUs (AMD EPYC).", "r²SCAN relaxation (13 atoms, 160 k-points, 5 steps): 16 s on 16 vCPUs (AMD EPYC).", "r²SCAN single point with band energies (13 atoms, 160 k-points, bands at 136 k-points): 25 s on 16 vCPUs (AMD EPYC).", "Together these used 21 vCPU-minutes."]}}